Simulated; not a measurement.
{"formula": "Sc4NiZn2Ga", "space_group": "R-3m", "property": "electric field gradients and quadrupole couplings", "method": {"name": "r²SCAN", "program": "our DFT code", "known_error": "In our tests on 74 crystals, 83 quadrupole couplings of various elements lay typically 10% from the measured ones, and within 25% four times in five, though small ones can be far off."}, "notes": ["The gradients are for atoms at rest. Vzz is the tensor's principal value of largest size. A coupling is the size of eQVzz/h, for the isotope's tabulated quadrupole moment Q (Stone, IAEA, INDC(NDS)-0833, 2021). A site's number counts its element's sites in the structure's order.", "The gradient at Ni is less sure than the known error says. In our repeats of gradients over 0.3 × 10²¹ V/m² that passed our other checks, our DFT code's and VASP's sizes differed by over a quarter at 17 of 48 sites of Ni and 12 of 44 of Ir, against 4% of all others."], "caution": "Some of these results are doubtful; see the notes after them.", "structure": {"cell": {"a": 4.655, "c": 22.678}, "sites": [["Sc", "6c", 0, 0, 0.1206], ["Sc", "6c", 0, 0, 0.3715], ["Ni", "3a", 0, 0, 0], ["Zn", "6c", 0, 0, 0.2488], ["Ga", "3b", 0, 0, 0.5]], "relaxed_in": "r²SCAN", "starting_structure": "a calculated one from the Alexandria database"}, "values": {"sites": {"Sc1": {"Vzz_1e21_V_per_m2": -0.71, "asymmetry": 0.0, "isotope": "45Sc", "quadrupole_coupling_size_MHz": 3.79, "highest_NQR_line_MHz": 0.813}, "Sc2": {"Vzz_1e21_V_per_m2": 1.04, "asymmetry": 0.0, "isotope": "45Sc", "quadrupole_coupling_size_MHz": 5.52, "highest_NQR_line_MHz": 1.18}, "Ni": {"Vzz_1e21_V_per_m2": 1.48, "asymmetry": 0.0, "isotope": "61Ni", "quadrupole_coupling_size_MHz": 5.79, "highest_NQR_line_MHz": 2.89}, "Zn": {"Vzz_1e21_V_per_m2": 0.7, "asymmetry": 0.0, "isotope": "67Zn", "quadrupole_coupling_size_MHz": 2.07, "highest_NQR_line_MHz": 0.621}, "Ga": {"Vzz_1e21_V_per_m2": -1.4, "asymmetry": 0.0, "Vzz_axis": "along c (towards a neighbouring Sc)", "isotope": "69Ga", "quadrupole_coupling_size_MHz": 5.78, "highest_NQR_line_MHz": 2.89}}}, "ground_state": {"method": "r²SCAN", "program": "our DFT code", "energy_above_hull_meV_per_atom": 20, "magnetic_order": "none"}, "notes_on_the_results": {"notes": ["By Löwdin's projections, Ga's p orbital along the axis of Vzz holds 1.06 electrons, and the two across it 1.04 each on average. These counts move charge from anions to cations, so they compare only between sites with like neighbours, and to about 0.03 electron. In our tests an imbalance of under 0.2 electron followed the gradient poorly.", "At Sc1, Sc2, Ni and Zn, a coarser mesh of k-points may change the gradient by up to a quarter, or by 0.04 × 10²¹ V/m² where it is small."]}, "run_times": {"this_property": ["Our DFT code, r²SCAN single point with electric field gradients (8 atoms, 2,916 k-points): 19 s on 16 vCPUs (AMD EPYC).", "Our DFT code, r²SCAN single point with electric field gradients (8 atoms, 1,372 k-points): 25 s on 4 vCPUs (AMD EPYC).", "Our DFT code, r²SCAN single point (8 atoms, 784 k-points): 29 s on 4 vCPUs (AMD EPYC).", "Together these used 8.7 vCPU-minutes."]}}